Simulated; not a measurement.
{"formula": "Mn2GaAl", "space_group": "P4/mmm", "property": "magnetocrystalline anisotropy and orbital moments", "method": {"name": "r²SCAN with spin–orbit coupling, in the projected form, by second variation, summed by tetrahedra, without the spins' canting", "program": "dft", "known_error": "On 20 ferromagnetic metals in our tests, given their measured structures and orders, it had the measured easy direction for 16 and the anisotropy constant within a factor of two for 10, but another order can reverse its sign. r²SCAN has no unique form for spins that can tilt. On 60 random magnets with small cells, in the DFT code but with smearing, older PAW data and coarser k-meshes, the spin–orbit part in its multicollinear form, which we trust less, differed from the projected form's by a median of 21%, and had the other sign for 6."}, "notes": ["The anisotropy is for 0 K, and includes the dipolar energy. We haven't tested the orbital moments against measurements.", "The remaining notes are on the crystal's structure and ground state.", "r²SCAN can give a metal moments that are too large, or that the real one lacks, and can choose the wrong order.", "r²SCAN's large moments on Mn made several metals' volumes over 5% too large in our tests."], "caution": "The crystal's structure or ground state is in some doubt; see the notes after the results.", "structure": {"cell": {"a": 3.915, "c": 3.646}, "sites": [["Mn", "2e", 0, 0.5, 0.5], ["Ga", "1a", 0, 0, 0], ["Al", "1c", 0.5, 0.5, 0]], "relaxed_in": "r²SCAN", "starting_structure": "a calculated one from the Alexandria database"}, "values": {"anisotropy_constant_MJ_per_m3": -0.37, "anisotropy_energy_meV_per_magnetic_atom": -0.065, "easy_plane_at_right_angles_to": "c", "direction_is_clear_of_the_k_point_error": true, "orbital_moments_μB": {"spins along c": {"Mn": 0.016}, "spins along a": {"Mn": 0.011}}}, "ground_state": {"method": "r²SCAN", "program": "dft", "energy_above_hull_meV_per_atom": 0, "magnetic_order": "antiferromagnetic"}, "notes_on_the_results": {"notes": ["In the calculated order, spins are parallel out to 2.77 Å, and opposed in all of the Mn–Mn pairs at 3.65 Å and in none at 3.92 Å. The real crystal's pattern can be another.", "Spin–orbit coupling is added to the collinear state by second variation. In r²SCAN the spin moments within atomic spheres are Mn ±3.31 μB.", "The spins lie in the plane at right angles to c. Along c they cost 0.065 meV per magnetic atom more, so K = −0.372 MJ/m³, to within about 0.011 from the k-points and how they are summed.", "In meV per magnetic atom, the energy along a less that along c is made of +0.119 from spin–orbit coupling in second variation with smearing, −0.001 from removing the smearing and −0.182 from the dipolar fields between the atoms (without a sample's shape). Half the change in each element's spin–orbit energy is Mn +0.125, Ga −0.005, Al −0.002. That splits what two elements cause together equally between them, and would add up to the first part if second order were exact.", "Orbital moments are means over a site's atoms, projected on orthogonalised (Löwdin) atomic orbitals, in second variation, and positive where parallel to the atom's spin.", "The dipolar part is summed over the spin density of the run without spin–orbit coupling. It leaves out each atom's field on itself, taking an atom to be all the points that lie nearest to it. With touching spheres as the atoms, it would be −0.180 meV per magnetic atom, in place of −0.182.", "In its projected form, r²SCAN sees the spin density only along the direction that is being tested, so a tilt of the spins away from that direction has no exchange field. Symmetry lets the spins cant when they lie along some of these directions. The projected form leaves out the energy of that canting, which can exceed the whole anisotropy, and reverse its sign.", "The finest k-mesh has 3,456 points. The directions' energies are summed on it by tetrahedra, which have no smearing but converge more slowly with the k-mesh. The density, the spin and orbital moments and the elements' shares have a Gaussian smearing of 0.1 eV. The PAW data and the cutoff, of 528 eV, are the defaults of the DFT code.", "The remaining notes are on the crystal's structure and ground state.", "Against the structure on which the magnetic orders were first compared, the lowest one's relaxation strains the crystal by up to 2.9%."]}, "run_times": {"this_property": ["r²SCAN single point (8 atoms, 432 k-points, spin-polarised): 16 s on 4 vCPUs (Intel Xeon).", "NumPy and SciPy, dipolar sum over the spin density: 3 s on 4 vCPUs (Intel Xeon).", "r²SCAN single point with force-theorem magnetic anisotropy, continued from the converged state (8 atoms, 432 k-points, 3,456-point k-mesh for the non-self-consistent bands, spin-polarised): 2.4 min on 4 vCPUs (Intel Xeon).", "Together these used 11 vCPU-minutes."]}}